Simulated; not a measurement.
{"formula": "Pt5AgSi", "space_group": "P4/mmm", "property": "surface energy and work function", "of": {"face": "(1 0 1)", "terminations": ["half a plane of Pt, with Pt at 0.31 Å and AgSi at 1.02 Å beneath it as cut", "half a plane of Pt, with Pt at 0.70 Å and Pt at 1.40 Å beneath it as cut"]}, "method": {"name": "r²SCAN on a slab", "program": "dft", "known_error": "In our r²SCAN tests, work functions were 0.2 eV too low on average and up to 0.7 (37 faces of 16 crystals), and five elements' mean surface energies within 21% of measurement; compounds' are untested."}, "notes": ["The surface stress is rough: in our test on one face of a metal, it went from 0.8 to 1.9 N/m with the mesh and the thickness.", "The cut leaves half of one plane on each side, and a face that ends in a whole plane can have very different values.", "The cut breaks 26.7 Pt–Pt (2.78 to 2.90 Å), 15.7 Pt–Ag (2.78 to 2.88 Å) and 6.3 Pt–Si (2.44 Å) bonds per nm², for the two new faces together.", "The slab's two sides differ, so its energy and stress are their means, and any pair of numbers is in the order of the terminations.", "The slab is bare and stoichiometric. A learned potential (PET-OMat) chose its cut and starting positions, from which r²SCAN relaxed it, with its middle held. A reconstruction may have been missed, and no other thickness was tried.", "The values leave out spin–orbit coupling."], "values": {"mean_surface_energy_J_per_m2": 1.78, "work_function_eV": [5.09, 5.0], "mean_tensile_surface_stress_averaged_over_directions_N_per_m": 1.4, "outer_atoms_move_out_from_slab_middle_A": [{"Pt": -0.22}, {"Pt": -0.28}]}, "structure": {"cell": {"a": 3.925, "c": 7.103}, "sites": [["Pt", "1a", 0, 0, 0], ["Pt", "4i", 0, 0.5, 0.2958], ["Ag", "1c", 0.5, 0.5, 0], ["Si", "1b", 0, 0, 0.5]], "relaxed_in": "r²SCAN", "starting_structure": "a calculated one from the Materials Project", "slab": {"atoms": 56, "thickness_A": 13.7, "surface_cell": {"a": 7.85, "b": 8.12, "gamma": 90.0}}}, "ground_state": {"method": "r²SCAN", "program": "dft", "energy_above_hull_meV_per_atom": 52, "magnetic_order": "none"}, "notes_on_the_results": {"notes": ["Another cut of this face gives 1.78 J/m², as the mean of its two sides.", "Another cut of this face gives 1.71 J/m²."]}, "run_times": {"this_property": ["The learned potential PET-OMat, first guess at the structure, which DFT may not use (7 atoms): 11 s on 4 vCPUs (AMD EPYC).", "The learned potential PET-OMat, screening and relaxations of candidate slabs, 4 runs (at most 112 atoms): from 33 s (1 face) to 2.0 min (13 faces) on 16 vCPUs, summing to 4.3 min.", "r²SCAN relaxation in a fixed cell, 6 runs (cell with vacuum): from 18 s (28 atoms, 49 k-points, 4 steps) to 2.2 min (56 atoms, 25 k-points, 6 steps) on 16 vCPUs, summing to 7.0 min.", "r²SCAN single point, 8 runs: from 12 s (14 atoms, 833 k-points) to 1.9 min (28 atoms, 98 k-points, cell with vacuum) on 16 vCPUs, summing to 7.9 min.", "r²SCAN single point, 2 runs (7 atoms): 55 s (1,904 k-points) and 1.9 min (1,862 k-points) on 4 vCPUs (Intel Xeon).", "r²SCAN single point (14 atoms, 10×10×10 k-mesh): 26 s on 4 vCPUs (Intel Xeon 6975P-C).", "Together these used 5.3 vCPU-hours.", "These runs were for 6 cuts of its faces together."]}}